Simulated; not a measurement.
{"formula": "Hf3Ge2", "space_group": "P4/mbm", "property": "Raman spectrum", "method": {"name": "harmonic modes at Γ, from force constants by perturbation theory in r²SCAN", "program": "The DFT code, with our own scripts for the modes and their symmetries", "known_error": "In our tests on 8 metals, half of 23 measured Raman lines were met within 2.1%, but three were 13 to 15% off."}, "notes": ["Only a few kinds of bond are examined in naming a mode's motion, so it may also stretch others.", "The lines' areas aren't calculated.", "The k-points can move a metal's low modes far: in our tests a denser mesh raised one by half in one metal, and made a large imaginary one real in another.", "The values leave out spin–orbit coupling."], "caution": "Some of these results are doubtful; see the notes after them.", "structure": {"cell": {"a": 7.115, "c": 3.703}, "sites": [["Hf", "2a", 0, 0, 0], ["Hf", "4h", 0.1698, 0.6698, 0.5], ["Ge", "4g", 0.3692, 0.8692, 0]], "relaxed_in": "r²SCAN", "starting_structure": "a calculated one from the Materials Project"}, "values": {"lines_allowed_by_symmetry": 8, "strongest_line_cm-1": null, "strongest_line_percent_of_area": null, "strongest_line_efficiency_1e-9_per_cm_per_sr": null, "total_efficiency_1e-9_per_cm_per_sr": null, "lines": [{"frequency_cm-1": 100, "symmetry": "A1g", "kinetic_energy_and_motion": "Hf 85%"}, {"frequency_cm-1": 102, "symmetry": "B1g", "kinetic_energy_and_motion": "Hf 92%"}, {"frequency_cm-1": 116, "symmetry": "Eg", "kinetic_energy_and_motion": "Hf 79%, Ge 21%"}, {"frequency_cm-1": 146, "symmetry": "B2g", "kinetic_energy_and_motion": "Hf 100%"}, {"frequency_cm-1": 196, "symmetry": "Eg", "kinetic_energy_and_motion": "Ge 79%, Hf 21%; stretches Hf–Ge"}, {"frequency_cm-1": 202, "symmetry": "B1g", "kinetic_energy_and_motion": "Ge 92%; stretches Hf–Ge"}, {"frequency_cm-1": 238, "symmetry": "A1g", "kinetic_energy_and_motion": "Ge 85%; stretches Hf–Ge"}, {"frequency_cm-1": 241, "symmetry": "B2g", "kinetic_energy_and_motion": "Ge 100%; stretches Hf–Ge and Ge–Ge"}], "optical_modes_by_where_symmetry_allows_them": {"Raman": "2A1g + 2B1g + 2B2g + 2Eg", "infrared": "2A2u + 5Eu", "neither Raman nor infrared": "A1u + 2A2g + 2B1u"}}, "ground_state": {"method": "r²SCAN", "program": "dft", "energy_above_hull_meV_per_atom": 0, "magnetic_order": "none"}, "notes_on_the_results": {"notes": ["In r²SCAN the crystal has no gap, so any laser would be in resonance.", "A separate calculation of its harmonic spectrum, by frozen waves, found no imaginary mode at its own wavevectors."]}, "run_times": {"this_property": ["r²SCAN DFPT Γ-point phonons with their ground state (10 atoms, 450 k-points): 14 min on 16 vCPUs (AMD EPYC)."]}}